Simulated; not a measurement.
{"formula": "Cs3KZn2Sn2", "space_group": "Pm", "property": "refractive index and optical absorption", "method": {"name": "r²SCAN by independent particles, moved to HSE06's gap, without excitons, local fields, phonons or spin–orbit coupling", "program": "dft", "known_error": "In our tests on 54 crystals with direct gaps over 1.2 eV, it missed the refractive index measured below the gap by 3% on average, while Abbe numbers were about a quarter too high, and absorption near the edge was often only half the measured."}, "caution": "The crystal's structure or ground state is in some doubt; see the notes after the results.", "values": {"refractive_index_at_long_wavelengths": 3.06, "electronic_permittivity": 9.37, "refractive_index_at_589_nm": 3.75, "refractive_index_at_589_nm_by_polarisation": {"at 28° from c": 3.08, "along b": 3.8, "at 48° from a": 4.32}, "birefringence_at_long_wavelengths": 0.663, "birefringence_at_589_nm": 1.237, "abbe_number": null, "onset_of_direct_absorption_at_1_per_μm_eV": 0.92, "onset_above_band_gap_eV": 0.03, "onset_of_direct_absorption_at_10_per_μm_eV": 1.6, "direct_absorption_at_589_nm_per_μm": 40, "efficiency_of_an_ideal_solar_cell_0.5_μm_thick_by_direct_absorption_percent": 27.1}, "structure": {"cell": {"a": 6.822, "b": 6.858, "c": 7.658, "beta": 110.48}, "sites": [["Cs", "1a", 0, 0, 0], ["Cs", "1a", 0.354, 0, 0.6863], ["Cs", "1b", 0.0868, 0.5, 0.3346], ["K", "1b", 0.7512, 0.5, 0.6559], ["Zn", "2c", 0.5415, 0.2484, 0.1754], ["Sn", "1a", 0.7541, 0, 0.4198], ["Sn", "1b", 0.3539, 0.5, 0.9205]], "relaxed_in": "r²SCAN", "starting_structure": "a calculated one from the Open Quantum Materials Database"}, "ground_state": {"method": "r²SCAN", "program": "dft", "energy_above_hull_meV_per_atom": 9, "magnetic_order": "none"}, "notes_on_the_results": {"notes": ["Every transition is moved up by 0.17 eV, which makes the least direct gap 0.88 eV, as in HSE06. That is also its band gap.", "The transition across r²SCAN's least direct gap, at Γ, is weak: its Kane energy 2|p|²/m is 0.24 eV, as a mean over polarisations. The first transition at that point whose mean Kane energy is 1 eV or more lies 0.81 eV higher.", "Some polarisation reaches 1 per μm at 0.88 eV, and at 1.11 eV all of them do, a spread of 0.23 eV. The first polarisation lies at 33° from a and the last along b, 90° apart.", "Up to 8 eV, the mean ε₂, smoothed by 0.1 eV, has a peak of 14 at 2.5 eV.", "Light of 589 nm lies above the direct gap, so the index there is the real part of a complex one, which we haven't tested and which can change fast with the wavelength. The mean index doesn't rise from 656 nm to 486, where it is 4.08 and 3.14, so it has no Abbe number.", "Sunlight (AM1.5G) offers 52.1 mA/cm² above the band gap of 0.88 eV, of which a film 500 nm thick on a mirror, with no reflection at its front, absorbs 49.2. With only the radiative loss of a perfect absorber with that gap, a film's efficiency would be 27.1%.", "The onsets share the error of HSE06's gap. In our tests on 27 semiconductors to which it gave under 1 eV, HSE06 missed the measured gap by 0.2 eV on average.", "The remaining notes are on the crystal's structure and ground state.", "The crystal's relaxation moved far from the starting structure.", "At its size, the gap in r²SCAN is typically 20 to 40% too narrow, by our tests, and can be under half the real one."]}, "run_times": {"this_property": ["HSE06 single point with band energies (8 atoms, 48 k-points, bands at 3 k-points): 42 s on 16 vCPUs (Intel Xeon).", "r²SCAN single point with independent-particle optics (8 atoms, 5×5×5 k-mesh, 100 bands, k·p interpolation between the k-points): 2.3 min on 4 vCPUs (Intel Xeon).", "r²SCAN single point with independent-particle optics (8 atoms, 5×5×5 k-mesh, 1 k-point for the optics, 15 empty bands): 67 s on 4 vCPUs (Intel Xeon).", "Together these used 25 vCPU-minutes."]}}